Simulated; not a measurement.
{"title": "Infrared bands of the groups that end amorphous Al₂O₃ with 7.2 OH per nm²", "sort": "a face's ending", "surface": "amorphous Al₂O₃ with 7.2 OH per nm²", "series": [{"series": "faces that are ended with OH", "what_changes": "the surface", "here": "amorphous Al₂O₃ with 7.2 OH per nm²"}], "method": {"structures": "The slab was cut from a glass that the learned potential PET-MAD-S 1.6 quenched from the melt, and that r²SCAN+rVV10 relaxed to zero stress. Its lower part is held, and carries three split water molecules. That potential placed the water, and annealed the slab, and r²SCAN+rVV10 then chose among several forms. This is one patch of 1.1 nm² of one glass, whose sites differ from each other and from other patches'. r²SCAN+rVV10 in our DFT code relaxed the slab. The periodic cell is 10.36 by 10.70 Å at 90°, with about 10 Å of vacuum along z. For this record each method relaxed all but the 52 held atoms again, in that same cell, by our quasi-Newton optimiser on VASP's forces, to 0.015 eV/Å unless a doubt says otherwise.", "dft": "Plane-wave PAW DFT in VASP 6.6.1, with a cutoff of 520 eV, the Γ point alone, Gaussian smearing of 0.01 eV, a dipole correction, and no spin unless a note says so. A value is r²SCAN+rVV10's unless it names another method.", "vibrations": "Each method's force constants are from central differences of its forces, at ±0.03 Å, or ±0.015 Å for an H on C, N, O, F or another H. Only the atoms whose positions are listed move: the top's ending groups, and usually the atoms that hold them. The others are held in place, and atoms that a translation of the slab relates share their constants.", "bands": "A band gathers nearby modes with one assignment, and gives their summed intensity and their mean wavenumber, weighted by the intensities of r²SCAN+rVV10's modes. Another method's modes, and those with every moving H replaced by D, are matched by overlap, and left out where that is poor. Modes under 300 cm⁻¹ aren't given, nor the slab's own, nor most that are dark because like groups move out of phase. A band's coupling is the kinetic energy that the held neighbours would have as free masses, as a share of its own. It's stated from 4%, where the band is less sure, and the band is left out from 8%, or from 30% for a ligand's own motion. Some that are given still lie among the slab's own phonons, and would mix with them.", "assignments": "Our code makes the assignments, by each bond's share of the potential energy and the bends' kinetic energies. Shares are rough for bends, and for bonds in a ring or a bridge, so a name with a share under half is unsure too. “On” lists a group's bonded neighbours, and a dash says nothing of a bond's order. Symmetric and antisymmetric compare a bridge's bonds to like atoms, and otherwise the like bonds of the atom that is named first. A group is called hydrogen-bonded if its H points towards a C, N, O or F within 2.2 Å, and weakly so within 2.6 Å. Those limits are 2.3 and 2.9 Å for a heavier chalcogen or halogen, and 1.8 and 2.05 Å for a hydride. A force constant is the Cartesian one between the bond's two atoms, along the bond, and not a valence one.", "intensities": "An intensity is the usual double-harmonic one, per mole of cells, for only the named directions of the field. The normal one is from the slope of the whole cell's dipole, so it includes the slab's screening, and is that for a field in the vacuum. The in-plane one sums both directions, from PBEsol's Born charges by perturbation theory, with no dipole correction. These are rough on so few k-points, and what their sum misses zero by is taken off the slab's own heavy atoms. ", "anharmonicity": "“With anharmonicity” is an estimate for stretches of H, which takes each bond as a Morse oscillator whose exponent is from DFT's forces at ±0.06 Å, with one exponent for all of a carbon's H. It's rough for hydrogen-bonded groups."}, "known_errors": ["Against 27 measured bands of groups on oxides and nitrides, mostly as powders or films, r²SCAN+rVV10's wavenumbers (with anharmonicity for stretches of H, and otherwise harmonic) are a median 1.5% off, or 27 cm⁻¹, with 11 too high. 25 are within 6%, and the worst is 9% off. Of 24 differences of 20 cm⁻¹ or more between like bands, 19 have the right sign, and their median error is 60%. 2 more measured bands couldn't be matched with a calculated one. 1 hadn't finished, and couldn't turn the verdict. That missed our marks, which were a median of 2.5%, nine in ten within 6%, four signs in five, and differences to 50%.", "Intensities weren't checked on surfaces. In 21 measured bands of 8 small gases, r²SCAN+rVV10's are a median 18% off, and lie between 0.7 and 1.6 times the measured ones, which are themselves unsure by 10 to 20%.", "On 10 structures, letting one more shell of atoms move moved the bands above 1200 cm⁻¹ by a median of under 0.1% (at most 0.9%), and moved or split the lower ones by a median 0.7% (at most 7.4%). The former's intensities of over 10 km/mol changed by a median of under 1% (at most 87%).", "On 10 structures, a cutoff of 800 eV with finer grids (or on a metal a finer k-mesh and semicore shells) moved the bands above 1200 cm⁻¹ by a median 0.4% (at most 0.9%), and moved or split the lower ones by a median 0.2% (at most 2.1%). The former's intensities of over 10 km/mol changed by a median 3% (at most 25%).", "Wavenumbers are unscaled, and are for this one structure at rest, with its periodic images moving in phase. Overtones, Fermi resonances, line widths, temperature, other conformers and sites, and coupling to groups that are held are all left out."], "on_this_surface": {"moving_atoms": "Al₃H₈O₈", "modes_given": "23 of 57", "bands": [{"assignment": "O–H stretch of OH on Al", "at": "O103 O106 O109", "modes": 3, "harmonic_per_cm": {"r²SCAN+rVV10": 3870, "rev-vdW-DF2": 3744, "PBEsol": 3771}, "range_per_cm": [3848, 3888], "by_field_per_cm": {"normal": 3862, "in_plane": 3876}, "with_anharmonicity_per_cm": 3685, "harmonic_with_D_per_cm": 2818, "normal_intensity_km_per_mol": {"r²SCAN+rVV10": 44, "rev-vdW-DF2": 42, "PBEsol": 46}, "in_plane_intensity_km_per_mol": {"PBEsol": 63}, "bond_Å": {"r²SCAN+rVV10": 0.957, "rev-vdW-DF2": 0.968, "PBEsol": 0.968}, "force_constant_eV_per_Å2": 51.6}, {"assignment": "O–H stretch of OH on two Al", "at": "O100", "modes": 1, "harmonic_per_cm": {"r²SCAN+rVV10": 3866, "rev-vdW-DF2": 3741, "PBEsol": 3770}, "with_anharmonicity_per_cm": 3680, "harmonic_with_D_per_cm": 2816, "normal_intensity_km_per_mol": {"r²SCAN+rVV10": 28, "rev-vdW-DF2": 27, "PBEsol": 31}, "in_plane_intensity_km_per_mol": {"PBEsol": 26}, "bond_Å": {"r²SCAN+rVV10": 0.957, "rev-vdW-DF2": 0.968, "PBEsol": 0.967}, "force_constant_eV_per_Å2": 51.2}, {"assignment": "O–H stretch of OH on two Al", "at": "O82", "modes": 1, "harmonic_per_cm": {"r²SCAN+rVV10": 3735, "rev-vdW-DF2": 3591, "PBEsol": 3575}, "with_anharmonicity_per_cm": 3547, "harmonic_with_D_per_cm": 2717, "normal_intensity_km_per_mol": {"r²SCAN+rVV10": 37, "rev-vdW-DF2": 38, "PBEsol": 48}, "in_plane_intensity_km_per_mol": {"PBEsol": 38}, "bond_Å": {"r²SCAN+rVV10": 0.966, "rev-vdW-DF2": 0.978, "PBEsol": 0.98}, "force_constant_eV_per_Å2": 47.2}, {"assignment": "O–H stretch of hydrogen-bonded OH on two Al", "at": "O85", "modes": 1, "harmonic_per_cm": {"r²SCAN+rVV10": 3562, "rev-vdW-DF2": 3396, "PBEsol": 3331}, "with_anharmonicity_per_cm": 3360, "harmonic_with_D_per_cm": 2592, "normal_intensity_km_per_mol": {"r²SCAN+rVV10": 72, "rev-vdW-DF2": 75, "PBEsol": 91}, "in_plane_intensity_km_per_mol": {"PBEsol": 130}, "bond_Å": {"r²SCAN+rVV10": 0.976, "rev-vdW-DF2": 0.989, "PBEsol": 0.995}, "force_constant_eV_per_Å2": 42.9, "hydrogen_bond": "1.87 Å from H to O"}, {"assignment": "O–H stretch of hydrogen-bonded OH on two Al", "at": "O71", "modes": 1, "harmonic_per_cm": {"r²SCAN+rVV10": 3428, "rev-vdW-DF2": 3228, "PBEsol": 3128}, "with_anharmonicity_per_cm": 3190, "harmonic_with_D_per_cm": 2499, "normal_intensity_km_per_mol": {"r²SCAN+rVV10": 51, "rev-vdW-DF2": 61, "PBEsol": 68}, "in_plane_intensity_km_per_mol": {"PBEsol": 1400}, "bond_Å": {"r²SCAN+rVV10": 0.981, "rev-vdW-DF2": 0.996, "PBEsol": 1.004}, "force_constant_eV_per_Å2": 40.9, "hydrogen_bond": "1.88 Å from H to O"}, {"assignment": "O–H stretch of hydrogen-bonded OH on three Al", "at": "O79", "modes": 1, "harmonic_per_cm": {"r²SCAN+rVV10": 2169, "rev-vdW-DF2": 2054, "PBEsol": 1602}, "harmonic_with_D_per_cm": 1595, "normal_intensity_km_per_mol": {"r²SCAN+rVV10": 3.8, "rev-vdW-DF2": 2.0, "PBEsol": 2.5}, "in_plane_intensity_km_per_mol": {"PBEsol": 4600}, "bond_Å": {"r²SCAN+rVV10": 1.053, "rev-vdW-DF2": 1.068, "PBEsol": 1.112}, "force_constant_eV_per_Å2": 17.3, "hydrogen_bond": "1.47 Å from H to O"}, {"assignment": "bend of OH on three Al", "at": "O79", "modes": 1, "harmonic_per_cm": {"r²SCAN+rVV10": 1409, "rev-vdW-DF2": 1366, "PBEsol": 1389}, "harmonic_with_D_per_cm": 1016, "normal_intensity_km_per_mol": {"r²SCAN+rVV10": 0.0, "rev-vdW-DF2": 0.0, "PBEsol": 0.4}, "in_plane_intensity_km_per_mol": {"PBEsol": 550}}, {"assignment": "bend of OH on three Al", "at": "O79", "modes": 1, "harmonic_per_cm": {"r²SCAN+rVV10": 1126, "rev-vdW-DF2": 1112, "PBEsol": 1176}, "normal_intensity_km_per_mol": {"r²SCAN+rVV10": 26, "rev-vdW-DF2": 16, "PBEsol": 11}, "in_plane_intensity_km_per_mol": {"PBEsol": 490}}, {"assignment": "bend of OH on two Al", "at": "O85", "modes": 1, "harmonic_per_cm": {"r²SCAN+rVV10": 1120, "rev-vdW-DF2": 1094, "PBEsol": 1076}, "harmonic_with_D_per_cm": 843, "normal_intensity_km_per_mol": {"r²SCAN+rVV10": 24, "rev-vdW-DF2": 33, "PBEsol": 33}, "in_plane_intensity_km_per_mol": {"PBEsol": 64}}, {"assignment": "bend of OH on two Al", "at": "O71", "modes": 1, "harmonic_per_cm": {"r²SCAN+rVV10": 1078, "rev-vdW-DF2": 1069, "PBEsol": 1091}, "harmonic_with_D_per_cm": 811, "normal_intensity_km_per_mol": {"r²SCAN+rVV10": 0.0, "rev-vdW-DF2": 1.2, "PBEsol": 11}, "in_plane_intensity_km_per_mol": {"PBEsol": 200}}, {"assignment": "bend of OH on two Al", "at": "O82", "modes": 1, "harmonic_per_cm": {"r²SCAN+rVV10": 992, "rev-vdW-DF2": 973, "PBEsol": 938}, "harmonic_with_D_per_cm": 750, "normal_intensity_km_per_mol": {"r²SCAN+rVV10": 0.1, "rev-vdW-DF2": 5.3, "PBEsol": 11}, "in_plane_intensity_km_per_mol": {"PBEsol": 680}}, {"assignment": "bend of OH on two Al", "at": "O71", "modes": 1, "harmonic_per_cm": {"r²SCAN+rVV10": 924, "rev-vdW-DF2": 941, "PBEsol": 991}, "harmonic_with_D_per_cm": 662, "normal_intensity_km_per_mol": {"r²SCAN+rVV10": 62, "rev-vdW-DF2": 44, "PBEsol": 37}, "in_plane_intensity_km_per_mol": {"PBEsol": 110}}, {"assignment": "bend of OH on two Al", "at": "O100", "modes": 1, "harmonic_per_cm": {"r²SCAN+rVV10": 875, "rev-vdW-DF2": 858, "PBEsol": 850}, "harmonic_with_D_per_cm": 691, "normal_intensity_km_per_mol": {"r²SCAN+rVV10": 0.0, "rev-vdW-DF2": 0.1, "PBEsol": 0.4}, "in_plane_intensity_km_per_mol": {"PBEsol": 340}}, {"assignment": "Al–O stretch of OH on Al", "at": "O106", "modes": 1, "harmonic_per_cm": {"r²SCAN+rVV10": 823, "rev-vdW-DF2": 796, "PBEsol": 799}, "normal_intensity_km_per_mol": {"r²SCAN+rVV10": 49, "rev-vdW-DF2": 39, "PBEsol": 40}, "in_plane_intensity_km_per_mol": {"PBEsol": 40}, "bond_Å": {"r²SCAN+rVV10": 1.718, "rev-vdW-DF2": 1.731, "PBEsol": 1.728}, "force_constant_eV_per_Å2": 21.4}, {"assignment": "Al–O stretch of OH on Al", "at": "O103", "share_percent": 57, "mixed_with": "bend of OH on Al (17%)", "modes": 1, "harmonic_per_cm": {"r²SCAN+rVV10": 785, "rev-vdW-DF2": 769, "PBEsol": 771}, "normal_intensity_km_per_mol": {"r²SCAN+rVV10": 6.6, "rev-vdW-DF2": 3.8, "PBEsol": 0.6}, "in_plane_intensity_km_per_mol": {"PBEsol": 94}, "bond_Å": {"r²SCAN+rVV10": 1.734, "rev-vdW-DF2": 1.749, "PBEsol": 1.747}, "force_constant_eV_per_Å2": 19.2}, {"assignment": "bend of OH on Al", "at": "O103 O109", "share_percent": 43, "mixed_with": "Al–O stretch of OH on Al (29%)", "modes": 2, "harmonic_per_cm": {"r²SCAN+rVV10": 752, "rev-vdW-DF2": 731, "PBEsol": 731}, "range_per_cm": [729, 754], "normal_intensity_km_per_mol": {"r²SCAN+rVV10": 2.2, "rev-vdW-DF2": 7.0, "PBEsol": 4.1}, "in_plane_intensity_km_per_mol": {"PBEsol": 140}}, {"assignment": "bend of OH on two Al", "at": "O85", "share_percent": 71, "modes": 1, "harmonic_per_cm": {"r²SCAN+rVV10": 720, "rev-vdW-DF2": 713, "PBEsol": 756}, "normal_intensity_km_per_mol": {"r²SCAN+rVV10": 65, "rev-vdW-DF2": 44, "PBEsol": 21}, "in_plane_intensity_km_per_mol": {"PBEsol": 170}}, {"assignment": "Al–O stretch of OH on Al", "at": "O109", "share_percent": 30, "mixed_with": "antisymmetric Al–O stretch of OH on three Al (28%)", "coupling_percent": 6, "modes": 1, "harmonic_per_cm": {"r²SCAN+rVV10": 678, "rev-vdW-DF2": 656}, "normal_intensity_km_per_mol": {"r²SCAN+rVV10": 58, "rev-vdW-DF2": 61}, "bond_Å": {"r²SCAN+rVV10": 1.789, "rev-vdW-DF2": 1.812, "PBEsol": 1.814}, "force_constant_eV_per_Å2": 13.5}, {"assignment": "bend of OH on Al", "at": "O106", "share_percent": 51, "mixed_with": "antisymmetric Al–O stretch of OH on three Al (18%)", "coupling_percent": 5, "modes": 1, "harmonic_per_cm": {"r²SCAN+rVV10": 660, "rev-vdW-DF2": 643}, "normal_intensity_km_per_mol": {"r²SCAN+rVV10": 46, "rev-vdW-DF2": 16}}, {"assignment": "symmetric Al–O stretch of OH on two Al", "at": "O100", "coupling_percent": 4, "modes": 1, "harmonic_per_cm": {"r²SCAN+rVV10": 632, "rev-vdW-DF2": 614, "PBEsol": 620}, "normal_intensity_km_per_mol": {"r²SCAN+rVV10": 11, "rev-vdW-DF2": 17, "PBEsol": 12}, "in_plane_intensity_km_per_mol": {"PBEsol": 39}, "bond_Å": {"r²SCAN+rVV10": 1.838, "rev-vdW-DF2": 1.852, "PBEsol": 1.846}, "force_constant_eV_per_Å2": 9.5}], "strongest_left_out_for_their_coupling": ["Al–O stretch of OH on two Al", "bend of OH on two Al", "antisymmetric Al–O stretch of OH on three Al", "antisymmetric Al–O stretch of OH on two Al", "symmetric Al–O stretch of OH on three Al", "Al–O stretch of OH on three Al"], "agreement": "rev-vdW-DF2's wavenumbers lie a mean 2.7% below r²SCAN+rVV10's, and it agrees on the order of 43 of 43 pairs of bands 20 to 200 cm⁻¹ apart. PBEsol's wavenumbers lie a mean 3.1% below r²SCAN+rVV10's, and it agrees on the order of 29 of 32 pairs of bands 20 to 200 cm⁻¹ apart.", "positions_Å": "O71 8.85 6.74 14.69; Al73 13.21 8.33 13.68; Al75 9.10 13.21 14.61; O79 10.59 13.61 13.09; O82 11.35 8.04 13.92; Al84 8.04 10.65 14.40; O85 14.25 9.98 13.65; O100 7.54 12.26 15.11; H101 6.94 12.47 15.82; H102 8.57 7.59 15.09; O103 8.49 9.41 15.54; H104 8.98 9.66 16.32; H105 11.21 8.36 14.82; O106 10.05 13.17 16.03; H107 10.61 13.90 16.28; H108 11.54 13.95 13.41; O109 13.36 8.62 15.44; H110 13.43 7.88 16.04; H111 14.26 10.05 14.62"}, "run_times": ["r²SCAN+rVV10 relaxation in VASP, after a rough warm-up in PBEsol (111 atoms): 3,619 s on 32 vCPUs (AMD EPYC).", "r²SCAN+rVV10 force constants and dipole derivatives by finite differences in VASP, after a rough warm-up in PBEsol, 3 runs (111 atoms): 2,966 to 5,828 s each on 32 vCPUs (AMD EPYC).", "rev-vdW-DF2 relaxation in VASP, after a rough warm-up in PBEsol (111 atoms): 1,653 s on 16 vCPUs (AMD EPYC).", "rev-vdW-DF2 force constants and dipole derivatives by finite differences in VASP, after a rough warm-up in PBEsol, 3 runs (111 atoms): 2,962 to 4,650 s each on 16 vCPUs (AMD EPYC).", "PBEsol relaxation in VASP, after a rough warm-up in PBEsol (111 atoms): 2,655 s on 16 vCPUs (AMD EPYC).", "PBEsol force constants and dipole derivatives by finite differences in VASP, after a rough warm-up in PBEsol, 3 runs (111 atoms): 1,160 to 2,800 s each on 16 vCPUs (AMD EPYC).", "PBEsol Born charges by perturbation theory in VASP, after a rough warm-up in PBEsol (111 atoms): 2,710 s on 16 vCPUs (AMD EPYC)."]}